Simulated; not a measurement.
{"material": "Ge₀.₈₇₅Sn₀.₁₂₅/Zn₀.₁₂₅Cd₀.₈₇₅S on Ge₀.₈₇₅Sn₀.₁₂₅(110)", "family": "junctions between semiconductors of different families", "design": {"substrate": "Ge0.875Sn0.125", "face": "110", "first": "Ge0.875Sn0.125", "second": "Zn0.125Cd0.875S"}, "junction": "Ge₀.₈₇₅Sn₀.₁₂₅/Zn₀.₁₂₅Cd₀.₈₇₅S on Ge₀.₈₇₅Sn₀.₁₂₅(110)", "substrate": "Ge0.875Sn0.125", "face": "110", "method": "VASP. Each layer is strained to the substrate's lattice and relaxed in r²SCAN+rVV10. Its band edges are HSE06's, plus the shift that spin–orbit coupling gives the valence edge in r²SCAN. A superlattice of the two, relaxed in r²SCAN, lines them up. An alloy's conduction edge is the centre of its lowest unfolded valley. Its valence edge comes from the centre of its cell's three top levels, split again by the standard three-band formula, with its parents' calculated splitting under this strain and the cell's own strength of spin–orbit coupling.", "check_against_measurements": {"summary": "Against 14 measured junctions between families, the barrier for holes missed by 0.38 eV on average and by up to 0.75. Ten have germanium or its tin alloy as one side, six of them from one laboratory, and all ten steps came out too large in size. Only two join a III–V to a II–VI, and both came out about 0.2 eV too small. The other two, with silicon and copper chloride, came out 0.6 eV too small, and silicon-rich layers were left out of these rules after that was seen. Ten were measured on (001), where the offset depends on the interface's make-up, and all were calculated on (110). Barriers for electrons missed by 0.34 on average, their changes were no better than predicting none, and the gaps weren't scored.", "properties": {"barrier for holes": {"bar": "missed, with values 0.38 eV off on average against a bar of 0.34, though its error in a change is 0.17 where predicting no change has 0.49", "least_change_taken_as_resolved": "0.65 eV"}}, "failed": {"barrier for electrons": "an error in a change of 0.34 eV, against a bar of 0.17 and 0.33 for predicting no change"}}, "limits": "The atoms are at rest and the interfaces abrupt. Each layer is taken as coherent and uniform, whether or not it could be grown so. This method's gaps are mostly too small, by up to about 0.3 eV in cubic III–V compounds, 0.5 in cubic II–VI ones and 0.9 in ZnO, so it can close a narrow gap that is really open. Real interfaces between families mix and dope each other, which is left out. Against the centre of the top levels in cells of 256 atoms, in r²SCAN without spin–orbit coupling, an alloy's valence edge was mostly within 0.04 eV, but up to 0.12 too low in alloys of very unlike anions, whose highest, partly localised level lay up to 0.18 above it. The small cell also mixes the valleys, so the conduction edge can lie 0.3 eV above the cell's lowest level, and is then uncertain by about 0.1.", "definition": "A barrier is the step in energy that a carrier meets in passing from the first layer into the second, as the mean of the superlattice's two interfaces. For electrons it is the second layer's conduction edge less the first's, and for holes the first layer's valence edge less the second's.", "barriers_eV": {"HSE06": {"electrons": -0.118, "holes": 1.937}, "HSE06 with spin–orbit coupling": {"electrons": -0.118, "holes": 2.042}}, "alignment_as_calculated": "of type II, with electrons in the second layer and holes in the first, whose edges lie 0.15 eV apart (within the method's error of touching), though its smaller barrier is near enough to zero for the method's error to change the type", "first_layer": {"material": "Ge0.875Sn0.125", "cell": "one special quasirandom structure of 32 atoms", "unstrained_a_by_Vegards_law_A": 5.761, "mean_strain_in_plane_percent": 0.0, "strain_along_growth_axis_percent": 0.18, "mean_tensile_stress_in_plane_GPa": -0.1, "mean_bond_lengths_A": {"Ge–Ge": 2.467, "Ge–Sn": 2.59, "Sn–Sn": 2.714}, "band_gap_eV": {"HSE06": 0.383, "HSE06 with spin–orbit coupling": 0.269}, "HSE06_valleys_above_conduction_edge_eV": {"Γ": [0.0], "L": [0.23, 0.17, 0.18, 0.17], "Δ": [0.58, 0.57, 0.53], "X": [0.74, 0.67, 0.67]}, "splitting_of_top_two_valence_bands_from_its_parents_under_this_strain_eV": 0.0, "small_cells_own_highest_level_above_the_valence_edge_eV": 0.023, "structure_before_relaxing": {"cell_A": [[8.147, 0.0, 0.0], [0.0, 11.522, 0.0], [0.0, 0.0, 8.147]], "symbols": ["Ge", "Ge", "Ge", "Ge", "Ge", "Ge", "Ge", "Sn", "Ge", "Ge", "Ge", "Ge", "Ge", "Sn", "Ge", "Sn", "Ge", "Ge", "Ge", "Ge", "Ge", "Ge", "Ge", "Ge", "Ge", "Ge", "Ge", "Ge", "Ge", "Ge", "Sn", "Ge"], "positions_A": [[0.0, 0.0, 1.018], [0.0, 1.44, 3.055], [2.037, 2.88, 3.055], [2.037, 4.321, 1.018], [0.0, 0.0, 5.092], [0.0, 1.44, 7.129], [2.037, 2.88, 7.129], [2.037, 4.321, 5.092], [0.0, 5.761, 1.018], [0.0, 7.201, 3.055], [2.037, 8.642, 3.055], [2.037, 10.082, 1.018], [0.0, 5.761, 5.092], [0.0, 7.201, 7.129], [2.037, 8.642, 7.129], [2.037, 10.082, 5.092], [4.074, 0.0, 1.018], [4.074, 1.44, 3.055], [6.11, 2.88, 3.055], [6.11, 4.321, 1.018], [4.074, 0.0, 5.092], [4.074, 1.44, 7.129], [6.11, 2.88, 7.129], [6.11, 4.321, 5.092], [4.074, 5.761, 1.018], [4.074, 7.201, 3.055], [6.11, 8.642, 3.055], [6.11, 10.082, 1.018], [4.074, 5.761, 5.092], [4.074, 7.201, 7.129], [6.11, 8.642, 7.129], [6.11, 10.082, 5.092]]}, "structure_after_relaxing": {"cell_A": [[8.147, 0.0, 0.0], [0.0, 11.522, 0.0], [0.0, 0.0, 8.162]], "symbols": ["Ge", "Ge", "Ge", "Ge", "Ge", "Ge", "Ge", "Sn", "Ge", "Ge", "Ge", "Ge", "Ge", "Sn", "Ge", "Sn", "Ge", "Ge", "Ge", "Ge", "Ge", "Ge", "Ge", "Ge", "Ge", "Ge", "Ge", "Ge", "Ge", "Ge", "Sn", "Ge"], "positions_A": [[0.001, 0.0, 1.04], [-0.014, 1.464, 3.032], [2.05, 2.786, 2.977], [2.052, 4.266, 1.055], [-0.065, 0.1, 5.085], [-0.032, 1.44, 7.174], [2.034, 2.807, 7.23], [2.046, 4.278, 5.074], [-0.003, 5.634, 1.118], [-0.034, 7.194, 3.018], [2.035, 8.561, 2.979], [2.057, 10.089, 1.043], [-0.084, 5.74, 4.987], [0.053, 7.119, 7.167], [2.132, 8.63, 7.236], [2.052, 10.094, 5.092], [4.079, 0.021, 1.055], [4.085, 1.463, 3.031], [6.09, 2.882, 3.044], [6.095, 4.293, 1.04], [4.14, 0.122, 5.071], [4.102, 1.443, 7.174], [6.109, 2.905, 7.161], [6.087, 4.305, 5.084], [4.078, 5.715, 1.04], [4.102, 7.204, 3.032], [6.108, 8.674, 3.036], [6.1, 10.181, 1.119], [4.139, 5.818, 5.089], [4.039, 7.129, 7.178], [6.036, 8.756, 7.145], [6.097, 10.195, 4.989]]}}, "second_layer": {"material": "Zn0.125Cd0.875S", "cell": "one special quasirandom structure of 32 atoms", "unstrained_a_by_Vegards_law_A": 5.801, "mean_strain_in_plane_percent": -0.69, "strain_along_growth_axis_percent": 0.68, "mean_tensile_stress_in_plane_GPa": -0.6, "mean_bond_lengths_A": {"Cd–S": 2.53, "Zn–S": 2.355}, "band_gap_eV": {"HSE06": 2.203, "HSE06 with spin–orbit coupling": 2.192}, "HSE06_valleys_above_conduction_edge_eV": {"Γ": [0.0], "L": [1.93, 1.91, 1.83, 1.82], "X": [2.21, 2.21, 2.13], "Δ": [2.32, 2.32, 2.26]}, "splitting_of_top_two_valence_bands_from_its_parents_under_this_strain_eV": 0.023, "small_cells_own_highest_level_above_the_valence_edge_eV": -0.0, "structure_before_relaxing": {"cell_A": [[8.147, 0.0, 0.0], [0.0, 11.522, 0.0], [0.0, 0.0, 8.238]], "symbols": ["Zn", "S", "Cd", "S", "Cd", "S", "Zn", "S", "Cd", "S", "Cd", "S", "Cd", "S", "Cd", "S", "Cd", "S", "Cd", "S", "Cd", "S", "Cd", "S", "Cd", "S", "Cd", "S", "Cd", "S", "Cd", "S"], "positions_A": [[0.0, 0.0, 1.03], [0.0, 1.44, 3.089], [2.037, 2.88, 3.089], [2.037, 4.321, 1.03], [0.0, 0.0, 5.149], [0.0, 1.44, 7.208], [2.037, 2.88, 7.208], [2.037, 4.321, 5.149], [0.0, 5.761, 1.03], [0.0, 7.201, 3.089], [2.037, 8.642, 3.089], [2.037, 10.082, 1.03], [0.0, 5.761, 5.149], [0.0, 7.201, 7.208], [2.037, 8.642, 7.208], [2.037, 10.082, 5.149], [4.074, 0.0, 1.03], [4.074, 1.44, 3.089], [6.11, 2.88, 3.089], [6.11, 4.321, 1.03], [4.074, 0.0, 5.149], [4.074, 1.44, 7.208], [6.11, 2.88, 7.208], [6.11, 4.321, 5.149], [4.074, 5.761, 1.03], [4.074, 7.201, 3.089], [6.11, 8.642, 3.089], [6.11, 10.082, 1.03], [4.074, 5.761, 5.149], [4.074, 7.201, 7.208], [6.11, 8.642, 7.208], [6.11, 10.082, 5.149]]}, "structure_after_relaxing": {"cell_A": [[8.147, 0.0, 0.0], [0.0, 11.522, 0.0], [0.0, 0.0, 8.259]], "symbols": ["Zn", "S", "Cd", "S", "Cd", "S", "Zn", "S", "Cd", "S", "Cd", "S", "Cd", "S", "Cd", "S", "Cd", "S", "Cd", "S", "Cd", "S", "Cd", "S", "Cd", "S", "Cd", "S", "Cd", "S", "Cd", "S"], "positions_A": [[0.027, 0.036, 1.007], [0.007, 1.324, 2.973], [2.006, 2.869, 3.083], [2.035, 4.199, 0.914], [0.019, 0.069, 5.189], [0.119, 1.43, 7.35], [2.01, 2.844, 7.256], [2.02, 4.16, 5.29], [0.03, 5.732, 1.013], [0.006, 7.16, 3.097], [2.02, 8.681, 3.066], [1.924, 10.185, 1.031], [0.026, 5.722, 5.18], [-0.002, 7.194, 7.225], [2.019, 8.69, 7.254], [2.034, 10.082, 5.159], [4.061, 0.035, 1.004], [4.072, 1.434, 3.097], [6.146, 2.848, 3.077], [6.108, 4.307, 1.031], [4.055, 0.052, 5.195], [3.955, 1.54, 7.233], [6.141, 2.835, 7.247], [6.113, 4.268, 5.164], [4.04, 5.741, 1.015], [4.068, 7.192, 3.093], [6.129, 8.691, 3.063], [6.233, 10.222, 1.017], [4.036, 5.724, 5.182], [4.073, 7.225, 7.232], [6.127, 8.699, 7.25], [6.113, 10.118, 5.163]]}}, "superlattice_before_relaxing": {"cell_A": [[8.147, 0.0, 0.0], [0.0, 11.522, 0.0], [0.0, 0.0, 32.843]], "symbols": ["Ge", "Ge", "Ge", "Ge", "Ge", "Ge", "Ge", "Sn", "Ge", "Ge", "Ge", "Ge", "Ge", "Sn", "Ge", "Sn", "Ge", "Ge", "Ge", "Ge", "Ge", "Ge", "Ge", "Ge", "Ge", "Ge", "Ge", "Ge", "Ge", "Ge", "Sn", "Ge", "Ge", "Ge", "Ge", "Ge", "Ge", "Ge", "Ge", "Sn", "Ge", "Ge", "Ge", "Ge", "Ge", "Sn", "Ge", "Sn", "Ge", "Ge", "Ge", "Ge", "Ge", "Ge", "Ge", "Ge", "Ge", "Ge", "Ge", "Ge", "Ge", "Ge", "Sn", "Ge", "Zn", "S", "Cd", "S", "Cd", "S", "Zn", "S", "Cd", "S", "Cd", "S", "Cd", "S", "Cd", "S", "Cd", "S", "Cd", "S", "Cd", "S", "Cd", "S", "Cd", "S", "Cd", "S", "Cd", "S", "Cd", "S", "Zn", "S", "Cd", "S", "Cd", "S", "Zn", "S", "Cd", "S", "Cd", "S", "Cd", "S", "Cd", "S", "Cd", "S", "Cd", "S", "Cd", "S", "Cd", "S", "Cd", "S", "Cd", "S", "Cd", "S", "Cd", "S"], "positions_A": [[0.001, 0.0, 1.04], [8.133, 1.464, 3.032], [2.05, 2.786, 2.977], [2.052, 4.266, 1.055], [8.082, 0.1, 5.085], [8.116, 1.44, 7.174], [2.034, 2.807, 7.23], [2.046, 4.278, 5.074], [8.144, 5.634, 1.118], [8.114, 7.194, 3.018], [2.035, 8.561, 2.979], [2.057, 10.089, 1.043], [8.064, 5.74, 4.987], [0.053, 7.119, 7.167], [2.132, 8.63, 7.236], [2.052, 10.094, 5.092], [4.079, 0.021, 1.055], [4.085, 1.463, 3.031], [6.09, 2.882, 3.044], [6.095, 4.293, 1.04], [4.14, 0.122, 5.071], [4.102, 1.443, 7.174], [6.109, 2.905, 7.161], [6.087, 4.305, 5.084], [4.078, 5.715, 1.04], [4.102, 7.204, 3.032], [6.108, 8.674, 3.036], [6.1, 10.181, 1.119], [4.139, 5.818, 5.089], [4.039, 7.129, 7.178], [6.036, 8.756, 7.145], [6.097, 10.195, 4.989], [0.001, 0.0, 9.202], [8.133, 1.464, 11.194], [2.05, 2.786, 11.139], [2.052, 4.266, 9.217], [8.082, 0.1, 13.247], [8.116, 1.44, 15.336], [2.034, 2.807, 15.392], [2.046, 4.278, 13.236], [8.144, 5.634, 9.28], [8.114, 7.194, 11.18], [2.035, 8.561, 11.141], [2.057, 10.089, 9.205], [8.064, 5.74, 13.149], [0.053, 7.119, 15.329], [2.132, 8.63, 15.398], [2.052, 10.094, 13.254], [4.079, 0.021, 9.217], [4.085, 1.463, 11.193], [6.09, 2.882, 11.207], [6.095, 4.293, 9.202], [4.14, 0.122, 13.233], [4.102, 1.443, 15.336], [6.109, 2.905, 15.323], [6.087, 4.305, 13.246], [4.078, 5.715, 9.202], [4.102, 7.204, 11.194], [6.108, 8.674, 11.199], [6.1, 10.181, 9.281], [4.139, 5.818, 13.251], [4.039, 7.129, 15.34], [6.036, 8.756, 15.307], [6.097, 10.195, 13.151], [0.027, 0.036, 17.331], [0.007, 1.324, 19.297], [2.006, 2.869, 19.407], [2.035, 4.199, 17.238], [0.019, 0.069, 21.513], [0.119, 1.43, 23.674], [2.01, 2.844, 23.58], [2.02, 4.16, 21.614], [0.03, 5.732, 17.338], [0.006, 7.16, 19.421], [2.02, 8.681, 19.391], [1.924, 10.185, 17.355], [0.026, 5.722, 21.504], [8.145, 7.194, 23.549], [2.019, 8.69, 23.578], [2.034, 10.082, 21.484], [4.061, 0.035, 17.329], [4.072, 1.434, 19.421], [6.146, 2.848, 19.401], [6.108, 4.307, 17.355], [4.055, 0.052, 21.519], [3.955, 1.54, 23.557], [6.141, 2.835, 23.571], [6.113, 4.268, 21.488], [4.04, 5.741, 17.339], [4.068, 7.192, 19.417], [6.129, 8.691, 19.388], [6.233, 10.222, 17.342], [4.036, 5.724, 21.506], [4.073, 7.225, 23.556], [6.127, 8.699, 23.574], [6.113, 10.118, 21.488], [0.027, 0.036, 25.59], [0.007, 1.324, 27.556], [2.006, 2.869, 27.667], [2.035, 4.199, 25.498], [0.019, 0.069, 29.772], [0.119, 1.43, 31.934], [2.01, 2.844, 31.84], [2.02, 4.16, 29.873], [0.03, 5.732, 25.597], [0.006, 7.16, 27.681], [2.02, 8.681, 27.65], [1.924, 10.185, 25.614], [0.026, 5.722, 29.764], [8.145, 7.194, 31.809], [2.019, 8.69, 31.837], [2.034, 10.082, 29.743], [4.061, 0.035, 25.588], [4.072, 1.434, 27.68], [6.146, 2.848, 27.661], [6.108, 4.307, 25.614], [4.055, 0.052, 29.779], [3.955, 1.54, 31.817], [6.141, 2.835, 31.831], [6.113, 4.268, 29.747], [4.04, 5.741, 25.598], [4.068, 7.192, 27.677], [6.129, 8.691, 27.647], [6.233, 10.222, 25.601], [4.036, 5.724, 29.766], [4.073, 7.225, 31.815], [6.127, 8.699, 31.834], [6.113, 10.118, 29.747]]}, "superlattice_after_relaxing": {"cell_A": [[8.147, 0.0, 0.0], [0.0, 11.522, 0.0], [0.0, 0.0, 32.843]], "symbols": ["Ge", "Ge", "Ge", "Ge", "Ge", "Ge", "Ge", "Sn", "Ge", "Ge", "Ge", "Ge", "Ge", "Sn", "Ge", "Sn", "Ge", "Ge", "Ge", "Ge", "Ge", "Ge", "Ge", "Ge", "Ge", "Ge", "Ge", "Ge", "Ge", "Ge", "Sn", "Ge", "Ge", "Ge", "Ge", "Ge", "Ge", "Ge", "Ge", "Sn", "Ge", "Ge", "Ge", "Ge", "Ge", "Sn", "Ge", "Sn", "Ge", "Ge", "Ge", "Ge", "Ge", "Ge", "Ge", "Ge", "Ge", "Ge", "Ge", "Ge", "Ge", "Ge", "Sn", "Ge", "Zn", "S", "Cd", "S", "Cd", "S", "Zn", "S", "Cd", "S", "Cd", "S", "Cd", "S", "Cd", "S", "Cd", "S", "Cd", "S", "Cd", "S", "Cd", "S", "Cd", "S", "Cd", "S", "Cd", "S", "Cd", "S", "Zn", "S", "Cd", "S", "Cd", "S", "Zn", "S", "Cd", "S", "Cd", "S", "Cd", "S", "Cd", "S", "Cd", "S", "Cd", "S", "Cd", "S", "Cd", "S", "Cd", "S", "Cd", "S", "Cd", "S", "Cd", "S"], "positions_A": [[-0.007, 0.144, 1.115], [8.116, 1.746, 3.007], [2.039, 3.065, 2.908], [2.026, 4.439, 0.896], [8.076, 0.364, 5.052], [8.113, 1.708, 7.138], [2.03, 3.078, 7.213], [2.048, 4.525, 5.036], [8.152, 5.868, 1.086], [8.11, 7.497, 2.951], [2.031, 8.842, 3.012], [2.026, 10.268, 1.033], [8.063, 5.988, 4.894], [0.057, 7.377, 7.08], [2.127, 8.896, 7.241], [2.051, 10.367, 5.112], [4.063, 0.132, 1.117], [4.092, 1.743, 2.975], [6.092, 3.178, 3.072], [6.109, 4.514, 1.046], [4.132, 0.4, 5.021], [4.099, 1.716, 7.121], [6.108, 3.172, 7.163], [6.08, 4.572, 5.104], [4.057, 5.852, 1.111], [4.095, 7.488, 2.999], [6.099, 8.972, 3.004], [6.104, 10.292, 0.949], [4.133, 6.083, 5.049], [4.034, 7.4, 7.137], [6.039, 9.019, 7.127], [6.086, 10.467, 4.973], [-0.001, 0.272, 9.165], [8.134, 1.75, 11.142], [2.055, 3.073, 11.148], [2.048, 4.539, 9.204], [8.078, 0.38, 13.173], [8.105, 1.492, 15.364], [2.014, 2.874, 15.289], [2.038, 4.573, 13.27], [8.14, 5.907, 9.21], [8.114, 7.46, 11.111], [2.038, 8.813, 11.131], [2.053, 10.356, 9.204], [8.056, 6.034, 13.088], [0.038, 7.235, 15.368], [2.076, 8.789, 15.288], [2.037, 10.376, 13.223], [4.076, 0.285, 9.147], [4.084, 1.734, 11.106], [6.086, 3.156, 11.195], [6.093, 4.564, 9.191], [4.135, 0.377, 13.114], [4.116, 1.59, 15.228], [6.136, 2.992, 15.187], [6.095, 4.589, 13.235], [4.075, 5.979, 9.151], [4.102, 7.451, 11.143], [6.104, 8.926, 11.19], [6.1, 10.446, 9.271], [4.145, 6.113, 13.224], [4.033, 7.372, 15.333], [6.075, 8.938, 15.25], [6.104, 10.474, 13.133], [0.001, -0.071, 17.263], [0.033, 1.06, 19.34], [2.038, 2.572, 19.511], [2.088, 3.975, 17.359], [0.028, -0.201, 21.554], [0.12, 1.161, 23.707], [2.019, 2.563, 23.625], [2.029, 3.892, 21.681], [0.023, 5.499, 17.408], [0.017, 6.878, 19.539], [2.03, 8.4, 19.336], [1.949, 9.987, 17.296], [0.025, 5.442, 21.612], [8.15, 6.924, 23.637], [2.024, 8.422, 23.556], [2.034, 9.797, 21.45], [4.073, -0.012, 17.225], [4.077, 1.131, 19.489], [6.141, 2.538, 19.355], [6.065, 4.042, 17.275], [4.059, -0.243, 21.589], [3.962, 1.258, 23.616], [6.141, 2.567, 23.549], [6.121, 3.978, 21.445], [4.052, 5.664, 17.236], [4.068, 6.901, 19.475], [6.127, 8.381, 19.441], [6.215, 10.072, 17.492], [4.05, 5.445, 21.561], [4.079, 6.953, 23.602], [6.131, 8.427, 23.599], [6.127, 9.844, 21.52], [0.031, -0.23, 25.624], [0.012, 1.048, 27.588], [2.017, 2.584, 27.651], [2.042, 3.94, 25.519], [0.018, -0.196, 29.818], [0.116, 1.34, 31.921], [2.029, 2.824, 31.913], [2.036, 3.91, 29.821], [0.028, 5.462, 25.687], [0.011, 6.903, 27.76], [2.024, 8.429, 27.641], [1.928, 9.916, 25.602], [0.022, 5.44, 29.832], [8.148, 6.98, 31.879], [2.031, 8.589, 31.947], [2.036, 9.823, 29.735], [4.065, -0.232, 25.663], [4.077, 1.146, 27.77], [6.146, 2.565, 27.641], [6.107, 4.033, 25.604], [4.057, -0.21, 29.902], [3.949, 1.351, 31.953], [6.111, 2.823, 31.974], [6.112, 3.998, 29.716], [4.047, 5.483, 25.657], [4.073, 6.939, 27.731], [6.136, 8.436, 27.646], [6.237, 9.961, 25.614], [4.051, 5.455, 29.807], [4.063, 6.975, 31.897], [6.105, 8.558, 31.916], [6.113, 9.859, 29.735]]}, "run_times": ["r²SCAN+rVV10 relaxation of a strained layer in VASP, 2 runs (32 atoms): 1,399 to 2,400 s each on 16 vCPUs (AMD EPYC).", "r²SCAN and HSE06 levels of a strained layer in VASP, 2 runs (32 atoms): 1,469 to 4,431 s each on 16 vCPUs (AMD EPYC).", "r²SCAN levels of a strained layer, without and with spin–orbit coupling, in VASP, 2 runs (32 atoms): 516 to 1,065 s each on 16 vCPUs (AMD EPYC, Intel Xeon).", "r²SCAN relaxation of the superlattice in VASP (128 atoms): 4,516 s on 60 vCPUs (AMD EPYC)."]}